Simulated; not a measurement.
{"formula": "PdB2O4", "space_group": "I-42d", "property": "piezoelectric response", "method": {"name": "r²SCAN, from the Berry phases and stresses of strained cells, the Born charges and the vibrations at Γ, at 0 K", "program": "dft", "known_error": "In our tests of r²SCAN on three crystals like wurtzite, d₃₃ was 2 to 20% from the measured one, and a soft crystal's coefficients, or those whose electrons' and atoms' parts largely cancel, can be much further off."}, "notes": ["The coefficients are the independent ones of one domain, in Voigt's notation, with x along a and y in the plane of a and b. e is for a held strain, and d for a free crystal. Both change sign in the inverted crystal.", "The remaining notes are on the crystal's structure and ground state.", "In our tests on compounds of Rh, Ir, Pd, Pt or Au with oxygen or a halogen, the gap in r²SCAN was typically 30 to 50% narrower than HSE06's, which may itself be too wide."], "caution": "Some of these results are doubtful; see the notes after them.", "values": {"largest_longitudinal_e_C_per_m2": 0.13, "largest_longitudinal_d_pC_per_N": 0.6, "largest_shear_d_pC_per_N": 1.1, "size_of_hydrostatic_d_pC_per_N": 0.0, "largest_longitudinal_g_mV_m_per_N": 10.6, "largest_thickness_coupling_k2_percent": 0.1, "largest_shear_thickness_coupling_k2_percent": 0.2, "largest_clamped_film_e31f_C_per_m2": 0.14, "largest_harvesting_figure_GPa": 0.36, "e_C_per_m2": {"e14": 0.13, "e36": 0.08}, "d_pC_per_N": {"d14": 1.1, "d36": 0.9}, "elastic_constants_GPa": {"C11": 421, "C12": 108, "C13": 108, "C33": 363, "C44": 112, "C66": 87.8}}, "structure": {"cell": {"a": 11.685, "c": 5.709}, "sites": [["Pd", "4a", 0, 0, 0], ["Pd", "8d", 0.4196, 0.25, 0.125], ["B", "8d", 0.9992, 0.25, 0.125], ["B", "16e", 0.1483, 0.6846, 0.4465], ["O", "8d", 0.2487, 0.25, 0.125], ["O", "8d", 0.5893, 0.25, 0.125], ["O", "16e", 0.0698, 0.6625, 0.248], ["O", "16e", 0.0736, 0.1872, 0.2913]], "relaxed_in": "r²SCAN", "starting_structure": "a measured one from the Crystallography Open Database"}, "ground_state": {"method": "r²SCAN", "program": "dft", "energy_above_hull_meV_per_atom": 0, "magnetic_order": "none"}, "notes_on_the_results": {"notes": ["The longitudinal e is largest in size along (x, y, z) = (0.58, 0.58, 0.58), at +0.13 C/m². Of that, +0.42 comes from the electrons with the atoms held, and −0.29 from the atoms' shifts, to which the vibration at 973 cm⁻¹ (56% B and 44% O, by kinetic energy) gives −0.15.", "A plate's most nearly longitudinal thickness vibration has a coupling k² of up to 0.1%, with the plate's normal along (x, y, z) = (0.57, 0.57, 0.58). Along it, the static permittivity with the cell held is 6.4, and the stiffness against stretching is 345 GPa. A shear thickness vibration's k² is up to 0.2%, with the normal along the lattice's [110]. Its motion is along (x, y, z) = (0.00, 0.00, 1.00), with an e of 0.13 C/m² in size and a stiffness at zero field of 112 GPa. The static permittivity along that normal is 6.5.", "In a film that its substrate holds in the plane, the transverse coefficient e₃₁,f, which is the charge on its faces for a stretch in the plane, is up to 0.14 C/m² in size, with the film's normal along (x, y, z) = (0.36, 0.85, 0.39). With that normal, e₃₁,f is −0.14 C/m² for a stretch along (x, y, z) = (0.72, 0.02, −0.70), against −0.01 for one across that. Of the −0.14, −0.44 comes from the electrons with the atoms held, and +0.30 from the atoms' shifts, to which the vibration at 957 cm⁻¹ (86% B and 14% O, by kinetic energy) gives +0.16. The harvesting figure e₃₁,f²/ε is up to 0.36 GPa, with the normal along (x, y, z) = (0.36, 0.84, 0.40), where the film's relative permittivity is 6.5.", "In size, the largest longitudinal d is 0.6 pC/N, along (x, y, z) = (0.58, 0.58, 0.58). The largest voltage coefficient g of a plate with electrodes on its faces, which is d over the free crystal's permittivity, both along its normal, is 10.6 mV m/N, along (x, y, z) = (0.58, 0.58, 0.58). The largest shear coefficient of any cut is 1.1 pC/N in size, with the field along a, and the shear in the plane normal to the field. The crystal isn't polar, so an equal pressure on all sides gives no polarisation.", "The electrons' and the atoms' parts largely cancel, so e and the figures that follow from it are rough."]}, "run_times": {"this_property": ["r²SCAN DFPT Γ-point phonons, permittivity and Born charges with their ground state (42 atoms, 81 k-points, further k-points of its own for the field's response): 5.7 min on 16 vCPUs (AMD EPYC).", "r²SCAN single point with Berry-phase polarisation, 5 runs (42 atoms, 6×6×6 k-mesh): 2.4 to 4.3 min each on 16 vCPUs (AMD EPYC), summing to 16 min.", "Together these used 5.8 vCPU-hours."]}}